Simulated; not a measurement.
{"material": "amorphous Ge₂₁In₁₅Te₆₄", "nominal_atomic_percent": {"Ge": 21.0, "In": 15.0, "Te": 64.0}, "how_its_cells_were_made": "A learned potential (a NEP) cooled 6 melts of about 100 atoms (starting temperature 1200 K) at 0.7 to 2.1 K/ps, under 0.3 GPa, and another, PET-MAD, annealed them. VASP, in r²SCAN+rVV10 without spin, then relaxed each glass's atoms and volume at 0 K. The melts were cooled under a load, which was chosen to bring six trial glasses near their measured densities. So fast a quench leaves more disorder than a real glass has, and the composition may really crystallise or unmix.", "cell": "Number 2 of 6. One cell's values scatter about the glass's.", "atoms_in_the_cell": {"Ge": 21, "In": 14, "Te": 63}, "structure": {"method": "A learned potential's quench, last relaxed in r²SCAN+rVV10 by our DFT code.", "cubic_cell_side_angstrom": 14.876, "positions_angstrom": {"Ge": [[5.2, 3.75, 7.28], [5.97, 12.6, 8.24], [6.62, 7.08, 2.43], [8.14, 10.31, 13.6], [3.72, 9.68, 4.4], [5.47, 5.37, 11.74], [3.48, 11.75, 7.78], [13.07, 8.75, 13.06], [2.07, 4.27, 13.02], [2.66, 0.83, 9.7], [1.12, 12.81, 5.04], [3.9, 7.23, 8.34], [0.02, 10.41, 10.1], [0.03, 14.2, 7.94], [7.98, 14.17, 11.02], [12.61, 2.41, 7.69], [9.7, 10.24, 1.55], [3.22, 4.48, 2.19], [12.78, 4.33, 12.52], [5.49, 2.94, 10.95], [1.42, 6.29, 4.24]], "In": [[11.27, 9.3, 9.35], [0.33, 13.63, 12.0], [2.47, 13.61, 1.21], [9.92, 2.17, 11.65], [7.13, 2.86, 3.56], [14.27, 9.14, 4.59], [8.98, 11.02, 6.34], [8.86, 6.7, 10.81], [7.99, 14.43, 14.57], [13.52, 0.56, 3.72], [12.44, 12.71, 0.17], [7.86, 1.18, 7.37], [14.77, 6.46, 0.51], [11.48, 2.03, 1.1]], "Te": [[11.32, 14.27, 2.28], [7.53, 3.86, 8.39], [10.86, 11.81, 8.28], [6.4, 9.66, 3.62], [1.93, 3.75, 4.47], [4.57, 0.67, 0.74], [8.02, 11.65, 9.86], [7.82, 2.23, 13.51], [7.75, 8.62, 7.16], [13.21, 3.19, 2.91], [12.31, 9.93, 0.76], [6.09, 10.99, 11.9], [5.84, 0.14, 9.37], [4.75, 9.46, 7.03], [10.69, 11.01, 4.06], [0.16, 4.57, 11.24], [9.96, 7.12, 8.09], [9.37, 1.51, 4.95], [10.0, 9.0, 12.01], [14.62, 0.83, 10.13], [3.78, 12.34, 5.06], [12.78, 14.81, 6.43], [2.48, 10.15, 10.93], [11.62, 8.73, 5.34], [2.82, 12.92, 10.93], [12.12, 6.1, 14.29], [3.09, 10.89, 1.37], [13.93, 6.66, 3.16], [5.6, 4.03, 1.26], [0.05, 11.54, 7.7], [3.45, 2.11, 12.7], [5.89, 11.11, 1.19], [7.35, 13.27, 6.09], [14.86, 3.83, 7.0], [10.22, 13.29, 13.28], [3.13, 7.09, 2.4], [6.07, 7.33, 10.07], [5.24, 1.8, 5.57], [3.43, 6.48, 12.9], [0.03, 14.31, 14.69], [12.87, 5.78, 7.11], [9.23, 7.56, 1.53], [7.56, 5.85, 13.33], [0.76, 8.62, 13.99], [5.52, 13.32, 13.52], [1.42, 0.13, 3.48], [6.8, 14.83, 2.35], [0.06, 11.33, 3.06], [4.76, 5.99, 6.07], [6.44, 8.26, 14.36], [13.79, 8.11, 9.79], [1.2, 7.82, 6.32], [7.73, 5.62, 4.7], [10.27, 5.41, 3.33], [11.01, 4.56, 10.56], [12.3, 1.78, 13.23], [2.22, 0.35, 7.06], [1.03, 3.81, 0.49], [10.88, 3.77, 6.14], [13.29, 11.61, 11.75], [3.39, 3.55, 9.25], [9.96, 0.39, 9.48], [9.19, 3.66, 1.16]]}}, "density": {"method": "The volume that VASP's r²SCAN+rVV10 gave after the learned potential's quench.", "known_error": "It was about 4% under the measured density in 32 chalcogenide glasses and films.", "g_per_cm3": 5.64}, "thermal_conductivity": {"method": "Calculated by the harmonic theory of Allen and Feldman, in r²SCAN+rVV10 without spin, by our plane-wave PAW DFT code. That relaxed the cell's atoms again at its volume, to 0.003 eV/Å, and found its force constants by perturbation theory, at 300 eV and Γ. They were interpolated to 4×4×4 wavevectors, with the long-ranged forces of the Born charges. A mode's diffusivity sums its couplings to the others by the heat flux, and we gave that sum's delta function a Gaussian's standard deviation of 0.3 meV, which is four spacings of the lower half of the modes. The modes have Bose–Einstein statistics, and the structure is frozen at every temperature. Anharmonicity, the long free paths of sound waves, any electrons' heat and a film's interfaces are left out.", "known_error": "It usually reads low, and it failed its check on changes. For about 35 chalcogenide glasses and films at room temperature, it gave a median of about 0.75 of the measured value, and 0.6 to 1.15 for eight in ten. Most bulk selenides read about 0.7, as did Ge₂Sb₂Te₅, the best-measured film, while one laboratory's films and two Te-rich glasses mostly read high. It followed the changes among bulk Ge–Ga–Se glasses, but among like tellurides it did worse than assuming none. Other temperatures are unchecked, and many such glasses soften or crystallise below 600 K.", "at_300_k_w_per_m_k": 0.143, "along_x_y_and_z_at_300_k_w_per_m_k": [0.14, 0.144, 0.144], "by_temperature_w_per_m_k": {"100 K": 0.134, "150 K": 0.139, "200 K": 0.141, "250 K": 0.142, "300 K": 0.143, "400 K": 0.143, "500 K": 0.144, "600 K": 0.144}}, "dielectric_response": {"method": "Perturbation theory in r²SCAN+rVV10 by our DFT code, on one shifted k-point, with the ions' part from the harmonic modes at Γ. One soft mode can dominate that part in a cell.", "known_error": "These weren't checked against measurements, and defect levels in a quenched cell's gap can inflate them. In 99 chalcogenide cells the electronic constant was a median 6% above that of a method in VASP, and the static one 9%. In this cell, the program warned that the k-points may be too few for this response.", "electronic_dielectric_constant": 15.9, "static_dielectric_constant": 30.4, "mean_born_charges_e": {"Ge": 2.2, "In": 3.14, "Te": -1.43}}, "notes_on_the_results": {"remarks": ["1 of the 6 melts showed Bragg peaks at first, and ended amorphous only when cooled again, faster."]}, "run_times": ["r²SCAN+rVV10 relaxation, perturbation theory with a field and Allen–Feldman sums in our DFT code (98 atoms): 1,127 s on 16 vCPUs (AMD EPYC)."]}